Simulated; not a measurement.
{"formula": "Mg6PdCu2", "space_group": "Immm", "property": "Bader charges", "method": {"name": "r²SCAN, with Bader's analysis of the density", "program": "our DFT code", "known_error": "In our tests on over 100 crystals, our DFT code's and VASP's mean charges of an element differed by 0.01 e in the median, and by about 0.3 e at most, in perchlorates, where our DFT code's match a calculation with all the electrons."}, "notes": ["Sites are numbered by element in the order of the structure's list, and are given only where an element's atoms differ by 0.05 e or more.", "A Bader charge is not an oxidation state: in a salt it's usually smaller, and in an alloy it also counts how the atoms share the space.", "Our own script averages the atoms' charges, and gives any maximum of the density on a bond between two like atoms of a non-metal or metalloid to those atoms.", "Electrons between the atoms, as in an electride, count as an atom's unless the density has a maximum there."], "structure": {"cell": {"a": 8.246, "b": 8.599, "c": 9.11}, "sites": [["Mg", "8l", 0, 0.2871, 0.3313], ["Mg", "8m", 0.1917, 0, 0.2487], ["Mg", "8n", 0.1827, 0.2783, 0], ["Pd", "2a", 0, 0, 0], ["Pd", "2c", 0.5, 0.5, 0], ["Cu", "4e", 0.3469, 0, 0], ["Cu", "4j", 0.5, 0, 0.3693]], "relaxed_in": "r²SCAN", "starting_structure": "a calculated one from the Alexandria database"}, "values": {"mean_charges_e": {"Mg": 1.41, "Pd": -3.43, "Cu": -2.51}, "charges_of_unlike_sites_e": {"Mg1": 1.38, "Mg2": 1.4, "Mg3": 1.45, "Pd1": -2.39, "Pd2": -4.46, "Cu1": -2.35, "Cu2": -2.68}, "mean_basin_volumes_Å3": {"Mg": 7.9, "Pd": 46.0, "Cu": 34.1}}, "ground_state": {"method": "r²SCAN", "program": "our DFT code", "energy_above_hull_meV_per_atom": 42, "magnetic_order": "none"}, "run_times": {"this_property": ["Our DFT code, r²SCAN single point with Bader charges (18 atoms, 288 k-points): 54 s on 16 vCPUs (Intel Xeon)."]}}